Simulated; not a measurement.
{"formula": "Hf4ZnGa11", "space_group": "P4mm", "property": "plasma frequency and Fermi velocity", "method": {"name": "r²SCAN", "program": "The DFT code and BoltzTraP2 26.3.1", "known_error": "In our tests on 28 metals, its plasma frequencies missed the measured ones by 13% in the median and were mostly too high, most of all in the magnets Fe and FeSn, at 1.7 and 2.6 times the measured."}, "notes": ["BoltzTraP2 interpolated the bands from 220 irreducible k-points. The sums over the Fermi surface are at 300 K, without spin–orbit coupling. The plasma frequency is Drude's, unscreened. All electrons are taken to have one mean free path λ, which isn't calculated. Correlations that make electrons heavier are left out."], "values": {"plasma_frequency_eV": 4.61, "rms_fermi_velocity_1e5_m_per_s": 8.08, "resistivity_times_mean_free_path_1e-16_ohm_m2": 19.8, "lowest_plasma_frequency_eV": 3.24, "highest_plasma_frequency_eV": 5.15, "resistivity_times_mean_free_path_along_best_axis_1e-16_ohm_m2": 16.0, "resistivity_times_mean_free_path_along_worst_axis_1e-16_ohm_m2": 38.5}, "structure": {"cell": {"a": 3.931, "c": 17.22}, "sites": [["Hf", "1a", 0, 0, 0], ["Hf", "1a", 0, 0, 0.2375], ["Hf", "1b", 0.5, 0.5, 0.5018], ["Hf", "1b", 0.5, 0.5, 0.7364], ["Zn", "1a", 0, 0, 0.741], ["Ga", "1a", 0, 0, 0.499], ["Ga", "1b", 0.5, 0.5, 0.2397], ["Ga", "1b", 0.5, 0.5, 0.9885], ["Ga", "2c", 0.5, 0, 0.1177], ["Ga", "2c", 0.5, 0, 0.3695], ["Ga", "2c", 0.5, 0, 0.6217], ["Ga", "2c", 0.5, 0, 0.8633]], "relaxed_in": "r²SCAN", "starting_structure": "a calculated one from the Materials Project"}, "ground_state": {"method": "r²SCAN", "program": "dft", "energy_above_hull_meV_per_atom": 13, "magnetic_order": "none"}, "notes_on_the_results": {"notes": ["The plasma frequency is 5.15 eV in the ab plane and 3.24 along c, with a root mean square of 4.61. On their own k-mesh, these sums have 0.21 states per eV and atom at the Fermi level.", "The resistivity times λ is 16.0 × 10⁻¹⁶ Ω m² in the ab plane and 38.5 along c, with a harmonic mean of 19.8."]}, "run_times": {"this_property": ["r²SCAN single point with band energies, 5 runs (16 atoms, 196 k-points): from 12 s (bands at 44 k-points) to 82 s (bands at 98 k-points) on 16 vCPUs, summing to 3.5 min.", "BoltzTraP2, band interpolation and Boltzmann transport, 3 runs (16 atoms, 7 bands): from 7 s (98 irreducible k-points) to 8 s (44 irreducible k-points) on 4 vCPUs (AMD EPYC), summing to 22 s.", "Together these used 58 vCPU-minutes."]}}